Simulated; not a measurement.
{"formula": "MgZn5Ga8", "space_group": "I-4", "property": "optical response and colour of a metal", "method": {"name": "r²SCAN", "program": "dft", "known_error": "In our tests on 21 metals, its reflectance near 633 nm missed the measured one by 4 percentage points in the median, but by 19 to 28 in copper, TiN and AuAl₂, and in an earlier test by 38 in VN."}, "notes": ["The spectrum is that of independent particles, without local fields or spin–orbit coupling. The free electrons' damping isn't calculated, but taken as 0.1 eV. The transitions between bands are smeared by 0.1 eV, and their lifetimes, which would smooth peaks and dips, are left out.", "A reflectance is a flat surface's at normal incidence, and the colour is that of its mirror reflection in daylight. They and ε are means over polarisations. The film is free-standing and has that mean ε, and the sunlight is AM1.5G. The sphere is far smaller than the wavelength, and a value for a range is a mean over photon energy.", "The lowest plasmon is taken as the first energy at which ε₁ rises through zero with an ε₂ under 2, or under 5 if that zero is sharp. The strongest peak of energy loss can lie far higher. Over 8 eV ε₁ often grazes zero, so the plasmon can be many eV wide, and another zero could have counted. Its energy hasn't been tested against measurement."], "structure": {"cell": {"a": 8.376, "c": 6.979}, "sites": [["Mg", "2a", 0, 0, 0], ["Zn", "2c", 0, 0.5, 0.25], ["Zn", "8g", 0.1056, 0.3441, 0.8544], ["Ga", "8g", 0.0581, 0.8276, 0.3498], ["Ga", "8g", 0.1631, 0.6786, 0.0136]], "relaxed_in": "r²SCAN", "starting_structure": "a calculated one from the Alexandria database"}, "values": {"unscreened_plasma_energy_of_free_electrons_eV": 3.4, "polarisation_of_plasmon_and_onset": "none, as they are those of the mean ε", "lowest_plasmon_eV": 13.43, "interband_onset_eV": null, "reflectance_percent": {"450 nm": 79, "550 nm": 78, "633 nm": 77, "650 nm": 77}, "permittivity_at_633_nm": {"ε1": -29, "ε2": 50}, "interband_ε2": {"0.5 eV": 99, "0.75 eV": 120, "1 eV": 104, "1.25 eV": 89, "1.5 eV": 77, "2 eV": 47, "3 eV": 15, "5 eV": 2.8}, "plasmonic_quality_−ε1/ε2_at_633_nm": 0.58, "colour_CIELAB": {"L*": 91, "a*": 0, "b*": -1, "C*": 1}, "sunlight_absorbed_by_an_opaque_piece_percent": 23, "daylight_through_a_10_nm_film_percent": 7, "width_of_hyperbolic_range_eV": 0.0, "absorption_of_a_small_sphere_in_water_um2_per_um3": {"400 to 700 nm": 5.5, "700 to 1350 nm": 1.7}, "mean_interband_ε2_from_800_to_2500_nm": 100}, "ground_state": {"method": "r²SCAN", "program": "dft", "energy_above_hull_meV_per_atom": 67, "magnetic_order": "none"}, "notes_on_the_results": {"notes": ["The free electrons' plasma energy is 3.40 eV (3.4 across c and 3.5 along c). The mean ε₁ first rises through zero at 0.25 eV, but with an ε₂ of 129 that is too damped to count as a plasmon. The lowest zero that is sharp, or has little loss, is the plasmon at 13.43 eV.", "Up to 8 eV, the mean ε₂ of the transitions between bands has a local peak of 122 at 0.7 eV. It is already over 1 at 0.3 eV, the lowest energy that is looked at, so no onset is given. A clear window, in which it stays under 1 just above the plasmon, is looked for only where the plasmon lies under 5 eV.", "The absorption of a small sphere of it in water has no strong, clear peak between 0.5 and 5 eV, but rises to 52 μm² per μm³ by 5 eV. The sphere's plasmon needs ε₁ near −3.5 and a small ε₂."]}, "run_times": {"this_property": ["r²SCAN single point with independent-particle optics (14 atoms, 256 k-points, 162 bands, k·p interpolation between the k-points): 2.6 min on 4 vCPUs (AMD EPYC)."]}}